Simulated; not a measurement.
{"formula": "Y2Mo3O12", "space_group": "Pba2", "property": "point defect", "of": {"defect": "C on O's site", "site": ["O", "4c", 0.0065, 0.3726, 0.4284]}, "method": {"name": "r²SCAN supercell at one k-point, searched from several starting structures in PBEsol, corrected for its size, and set against HSE06's band edges", "program": "VASP 6.6.1, with our DFT code for the band edges and the permittivity, and pydefect 0.10.1 for the correction", "known_error": "Twenty-four acceptors' levels were 0.26 eV from measured ones on average, and mostly too deep; formation energies were 0.5 eV off for Schottky and Frenkel pairs, nearly all in halides, and a like calculation of neutral oxygen vacancies was 0.8 eV off."}, "notes": ["The remaining notes are on the crystal's structure and ground state.", "A real form can lie above another if it is made at high pressure or temperature. DFT can also misrank two forms, as r²SCAN puts rutile above anatase, and hcp Co above bcc.", "In a wide-gap oxide of Ti, V, Nb, Ta, Mo or W, the gap in r²SCAN is typically 0 to 15% below the measured edge of absorption, by our tests."], "caution": "Some of these results are doubtful; see the notes after them.", "values": {"stable_charges": null, "transition_levels": null, "formation_energy_with_fermi_level_at_valence_band_top_eV": null, "formation_energy_with_fermi_level_in_mid_gap_eV": null}, "structure": {"cell": {"a": 10.319, "b": 10.353, "c": 10.601}, "sites": [["Y", "4c", 0.0067, 0.1876, 0], ["Y", "4c", 0.1878, 0.5038, 0.4744], ["Mo", "4c", 0.0026, 0.7937, 0.38], ["Mo", "4c", 0.205, 0.5119, 0.0936], ["Mo", "4c", 0.2422, 0.7563, 0.7368], ["O", "4c", 0.0065, 0.3726, 0.4284], ["O", "4c", 0.0224, 0.1951, 0.2166], ["O", "4c", 0.1188, 0.1168, 0.4566], ["O", "4c", 0.1141, 0.3854, 0.0278], ["O", "4c", 0.122, 0.8291, 0.8306], ["O", "4c", 0.1279, 0.9945, 0.0476], ["O", "4c", 0.1446, 0.1807, 0.837], ["O", "4c", 0.1546, 0.665, 0.0419], ["O", "4c", 0.1589, 0.8475, 0.4185], ["O", "4c", 0.1695, 0.6421, 0.6363], ["O", "4c", 0.1823, 0.3746, 0.6427], ["O", "4c", 0.1921, 0.5105, 0.2583]], "relaxed_in": "r²SCAN", "starting_structure": "a measured one from the Crystallography Open Database"}, "ground_state": {"method": "r²SCAN", "program": "our DFT code", "energy_above_hull_meV_per_atom": 7, "magnetic_order": "none"}, "notes_on_the_results": {"notes": ["Charges from +4 to −2 were calculated, in a supercell of 68 atoms whose images lie 10.3 Å apart. There, at one mean-value k-point, away from Γ, VASP relaxed 27 defect structures with PBEsol, and then, with r²SCAN, the best at each charge that the defect held. A relaxation stops, often at its first step in the second functional, once it is predicted to gain under 4 meV more in the first or 8 meV in the second, and that gain is counted. One that runs out of steps may have up to 50 meV left. The size correction (after Kumagai and Oba) uses a static permittivity of 8.2 to 8.4 by axis. Of three sites it is on the one that is lowest at a charge of −2, by 0.22 and 1.07 eV in PBEsol. Its other charges were started only there, and on another site its levels may differ. Of the twelve sites that O has, only three were calculated.", "The band edges are HSE06's, by our DFT code, 5.0 eV apart. Aligned by the mean electrostatic potential, HSE06's valence-band top lies 0.70 eV below r²SCAN's, and its conduction-band bottom 0.36 eV above r²SCAN's, whose gap is 3.97 eV with the supercell's settings. Unless it is said below, a deep level stays put while those edges move, so its depth changes by that edge's shift.", "The defect's levels aren't settled, since at a charge of +4 the whole cell rearranged. Started from the same rearrangement, the perfect supercell gains nothing that matters in PBEsol, so the rearrangement is the defect's own, and reaches too far for this cell.", "The study goes on without counting those runs of the defect, so none of the numbers below is settled. As the Fermi level rises through the gap, the defect's charge goes from +4 to +3, then +2, then +1, then −1, then −2. (+4/+3) lies 1.33 eV above the valence-band top and 3.71 eV below the conduction-band bottom. (+3/+2) lies 2.16 eV above the valence-band top and 2.88 eV below the conduction-band bottom. (+2/+1) lies 2.86 eV above the valence-band top and 2.18 eV below the conduction-band bottom. (+1/−1) lies 3.30 eV above the valence-band top and 1.74 eV below the conduction-band bottom. It takes more than one electron at once (negative U), and there the charge 0 lies 0.26 eV higher. (−1/−2) lies 4.21 eV above the valence-band top and 0.82 eV below the conduction-band bottom.", "At a charge of −2, it has 1 Mo at 1.78 Å and 2 Y at 2.33 to 2.36 Å, where O had 1 Mo at 1.80 Å and 2 Y at 2.36 to 2.43 Å. At a charge of −1, with one unpaired electron and 50% of the atoms' spin on one C, it has 1 Mo at 1.86 Å and 2 Y at 2.41 to 2.45 Å, where O had 1 Mo at 1.80 Å and 2 Y at 2.36 to 2.43 Å. At a charge of +1, with one unpaired electron and 42% of the atoms' spin on one C, it has 1 O at 1.34 Å, 1 Mo at 1.98 Å and 1 Y at 2.54 Å, where O had 1 Mo at 1.80 Å and 2 Y at 2.36 to 2.43 Å (of which 1 Y is now 2.97 Å away), and lies 0.9 Å off the site, and one O atom has moved 0.8 Å towards the defect's site. At a charge of +2, it has 2 O at 1.39 Å, where O had 1 Mo at 1.80 Å and 2 Y at 2.36 to 2.43 Å (of which 2 Y are now 2.98 to 3.05 Å away and 1 Mo is now 2.05 Å away), and lies 1.5 Å off the site, and 2 O atoms have moved 0.6 to 0.8 Å towards the defect's site. At a charge of +3, with one unpaired electron and 36% of the atoms' spin on one C, it has 2 O at 1.34 Å, where O had 1 Mo at 1.80 Å and 2 Y at 2.36 to 2.43 Å (of which 2 Y are now 3.07 to 3.20 Å away and 1 Mo is now 2.15 Å away), and lies 1.4 Å off the site, and 2 O atoms have moved 0.7 to 0.9 Å towards the defect's site.", "Formation energy, not settled: 4.54 eV with the Fermi level in mid-gap (−3.97 eV at the valence-band top and 3.10 eV at the conduction-band bottom), under the conditions of growth that favour the defect most, with chemical potentials, counted from the elements at 0 K, of 0.00 eV for C and −2.37 eV for O, in equilibrium with elemental C, solid Y₂MoO₆ from the Materials Project and solid MoO₂ from the Materials Project. Where the energy is below zero, the defect would form until it had moved the Fermi level.", "At a charge of +1 the defect can capture a hole from the valence-band top, which frees 2.86 eV. Its luminescence isn't settled, since its levels aren't, so these numbers are only for information. The atoms then move, by 8.1 amu^½ Å in mass-weighted distance, and give 1.73 eV to phonons, so the emission peaks at 1.12 eV. Of that relaxation, 0.37 eV is the correction for the cell's size, mostly for the ions' polarisation beyond it. The motion and its forces are only those within the cell. By the forces that set off that motion, the phonons' mean energy is 62 meV, and so the Huang–Rhys factor is 28. That makes the band 0.77 eV wide at half its height in the cold, and 0.85 eV at 300 K. The two states' parabolas cross 0.18 eV up, which is the classical barrier to capture without light. Any error in HSE06's gap passes into these energies.", "At a charge of +4 at least one starting structure didn't settle, or rearranged the whole cell, and is left out.", "These further numbers aren't settled. Another state at a charge of +4 isn't counted, since the whole cell rearranged. If it is counted, then by r²SCAN's own states, at +4, +3, +2, +1, 0, −1 and −2, (+4/+3) lies 2.01 eV above the valence-band top.", "No charge more positive than +4 was calculated, though it may reach one, so a level may be missing, and the formation energy too high. Only the nearest neighbours are listed, so longer bonds may be left out.", "The remaining notes are on the crystal's structure and ground state.", "The crystal lies 7 meV per atom above another structure of this formula, one built by analogy with a form of Sm₂Mo₃O₁₂, in space group C2/c."]}, "run_times": {"this_property": ["Our DFT code, r²SCAN single point (68 atoms, 3×3×3 k-mesh): 26 s on 16 vCPUs (AMD EPYC).", "Our DFT code, HSE06 single point with band energies (68 atoms, 4 k-points, bands at 2 k-points): 5.6 min on 32 vCPUs (AMD EPYC).", "Our DFT code, r²SCAN single point with band energies (68 atoms, 3×3×3 k-mesh, bands at 4 k-points): 28 s on 16 vCPUs (AMD EPYC).", "Our DFT code, r²SCAN DFPT Γ-point phonons, permittivity and Born charges with their ground state (68 atoms, 3×3×3 k-mesh, further k-points of its own for the field's response): 20 min on 16 vCPUs (AMD EPYC).", "pydefect, finite-size charge corrections, 30 runs: 2 to 4 s each on 4 vCPUs, summing to 84 s.", "Its runs, timed or not, include those on the perfect crystal, and any on an element, but not those behind its hull of competing phases."]}}